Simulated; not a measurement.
{"formula": "Cs2RbGaBi2", "space_group": "Ibam", "property": "refractive index and optical absorption", "method": {"name": "r²SCAN with spin–orbit coupling, by independent particles, with the shift that would give HSE06's gap without the coupling, and without excitons, local fields or phonons", "program": "dft", "known_error": "In our tests it missed 15 measured gaps of compounds of Tl, Pb or Bi by 0.4 eV on average, mostly too low, and eight refractive indices were 4% too high."}, "notes": ["Each transition is smeared by 0.1 eV, which limits how well an onset is placed.", "The remaining notes are on the crystal's structure and ground state.", "The ground state's two gaps alone don't show whether spin–orbit coupling has inverted the bands.", "Without spin–orbit coupling, the gap in r²SCAN+rVV10 of a compound of Pb, Bi or Po can be far wider than the real one, as it is in PbTe and Bi₂Te₃.", "With spin–orbit coupling a gap in r²SCAN+rVV10 is usually too narrow, unless the bands are inverted, so it needn't be nearer the real one than the gap without."], "caution": "Some of these results are doubtful; see the notes after them.", "structure": {"cell": {"a": 8.628, "b": 16.311, "c": 7.567}, "sites": [["Cs", "8j", 0.2276, 0.3317, 0], ["Rb", "4a", 0, 0, 0.25], ["Ga", "4b", 0.5, 0, 0.25], ["Bi", "8j", 0.1784, 0.5902, 0]], "relaxed_in": "r²SCAN+rVV10", "starting_structure": "a calculated one from the Alexandria database"}, "values": {"refractive_index_at_long_wavelengths": 3.41, "electronic_permittivity": 11.6, "refractive_index_at_589_nm": 2.9, "refractive_index_at_589_nm_by_polarisation": {"along a": 2.83, "along b": 2.73, "along c": 3.13}, "birefringence_at_long_wavelengths": 0.42, "birefringence_at_589_nm": 0.394, "abbe_number": null, "onset_of_direct_absorption_at_1_per_μm_eV": 0.38, "onset_above_band_gap_eV": 0.05, "onset_of_direct_absorption_at_10_per_μm_eV": 1.21, "direct_absorption_at_589_nm_per_μm": 24, "efficiency_of_an_ideal_solar_cell_0.5_μm_thick_by_direct_absorption_percent": 5.8}, "ground_state": {"method": "r²SCAN+rVV10", "program": "dft", "energy_above_hull_meV_per_atom": 22, "magnetic_order": "none"}, "notes_on_the_results": {"notes": ["Every transition is moved up by 0.18 eV, which without the coupling would make the least direct gap 0.70 eV, as in HSE06. The coupling narrows r²SCAN's least direct gap by 0.32 eV, to 0.20 eV, which the shift makes 0.38 eV. It narrows r²SCAN's band gap by 0.31 eV, and the same change turns the 0.64 eV in HSE06 into 0.32 eV.", "All polarisations reach 1 per μm together, at 0.38 eV.", "Up to 7 eV, the mean ε₂, smoothed by 0.1 eV, has a peak of 11 at 3.0 eV.", "Light of 589 nm lies above the direct gap, so the index there is the real part of a complex one, which we haven't tested and which can change fast with the wavelength. The mean index rises by 0.2174 from 656 to 486 nm, for an Abbe number of 8.7, which doesn't count, since the crystal absorbs at or near those wavelengths.", "Sunlight (AM1.5G) offers 68.6 mA/cm² above the band gap of 0.32 eV, of which a film 500 nm thick on a mirror, with no reflection at its front, absorbs 65.4 by direct transitions. With only the radiative loss of a perfect absorber with that gap, a film's efficiency would be 5.8%.", "Without the coupling, by the same functional and shift, absorption would reach 1 per μm at 0.90 eV, which is 0.26 eV above its band gap of 0.64 eV; the spread between polarisations would be 0.25 eV; at 589 nm the absorption would be 24 per μm and the index 3.17; a film's efficiency would be 17.9%.", "HSE06's own gap with the coupling is 0.20 eV, where this spectrum takes 0.32."]}, "run_times": {"this_property": ["r²SCAN single point, 2 runs (12 atoms): 7 s (16 k-points) and 17 s (75 k-points) on 4 vCPUs (Intel Xeon).", "r²SCAN single point with band energies (12 atoms, 48 k-points, bands at 63 k-points): 6 s on 16 vCPUs (AMD EPYC).", "r²SCAN single point with band energies (12 atoms, 48 k-points, bands at 11 k-points): 16 s on 4 vCPUs (Intel Xeon).", "HSE06 single point with band energies (12 atoms, 32 k-points, bands at 7 k-points): 27 s on 32 vCPUs (Intel Xeon).", "r²SCAN+SOC single point with band energies (12 atoms, 32 k-points, with a search for the band edges over many further k-points): 9 s on 16 vCPUs (AMD EPYC).", "r²SCAN+SOC ground state and band symmetries (12 atoms, 4×4×4 k-mesh): 1.8 min on 16 vCPUs (Intel Xeon).", "r²SCAN+SOC single point with independent-particle optics (12 atoms, 135 k-points, 1,080-point k-mesh for the optics, 316 bands): 11 min on 16 vCPUs (Intel Xeon).", "r²SCAN single point with independent-particle optics (12 atoms, 135 k-points, 1,080-point k-mesh for the optics, 158 bands): 82 s on 16 vCPUs (Intel Xeon).", "r²SCAN single point with independent-particle optics (12 atoms, 72 k-points, 36-point k-mesh for the optics, 158 bands, k·p interpolation between the k-points): 1.9 min on 4 vCPUs (Intel Xeon).", "Together these used 4.2 vCPU-hours."]}}